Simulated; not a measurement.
{"formula": "ZnAuF5", "space_group": "P-1", "property": "effective masses", "method": {"name": "r²SCAN without spin–orbit coupling or phonons, as the bare bands' conductivity masses, averaged over each edge's carriers at 300 K", "program": "The DFT code and BoltzTraP2 26.3.1"}, "notes": ["A carrier's mass is the harmonic mean over directions.", "The distance to the next band is the least at one k-point, among the states within 0.1 eV of the edge.", "Spin–orbit coupling on its heavy atoms can change the masses markedly.", "Coordinates of k are in the reciprocal axes of the conventional cell.", "The remaining notes are on the crystal's structure and ground state.", "In our tests on compounds of Rh, Ir, Pd, Pt or Au with oxygen or a halogen, the gap in r²SCAN was typically 30 to 50% narrower than HSE06's, which may itself be too wide."], "caution": "Some of these results are doubtful; see the notes after them.", "structure": {"cell": {"a": 3.826, "b": 4.987, "c": 5.479, "alpha": 91.11, "beta": 98.07, "gamma": 109.31}, "sites": [["Zn", "1a", 0, 0, 0], ["Au", "1g", 0, 0.5, 0.5], ["F", "1d", 0.5, 0, 0], ["F", "2i", 0.1414, 0.3699, 0.8165], ["F", "2i", 0.1875, 0.2345, 0.3429]], "relaxed_in": "r²SCAN", "starting_structure": "a calculated one, made by putting other elements into a structure from the Materials Project or the Crystallography Open Database and relaxing it with the learned potential PET-OMat"}, "values": {"electron_mass_mₑ": 3.2, "electron_masses_by_direction_mₑ": {"at 7° from [1−1−1]": 1.8, "at 12° from [1−11]": 3.0, "at 22° from [110]": 20}, "electron_density_of_states_mass_mₑ": 5.0, "effective_density_of_conduction_states_at_300_K_per_cm3": 2.8e+20, "conduction_bottom_at": "zone-boundary point k = (0, 0.5, −0.5)", "distance_to_the_next_conduction_band_eV": 3.99, "hole_mass_mₑ": 2.2, "hole_masses_by_direction_mₑ": {"at 4° from a": 0.98, "at 15° from [111]": 4.5, "at 6° from [01−1]": 11}, "hole_density_of_states_mass_mₑ": 3.2, "effective_density_of_valence_states_at_300_K_per_cm3": 1.5e+20, "valence_top_at": "zone-boundary point k = (0.5, 0, 0)", "distance_to_the_next_valence_band_eV": 0.47}, "ground_state": {"method": "r²SCAN", "program": "dft", "energy_above_hull_meV_per_atom": 11, "magnetic_order": "none"}, "notes_on_the_results": {"notes": ["The gap of these bands, 2.14 eV, is well under HSE06's with spin–orbit coupling, 3.89, so their edges may be other states than the real ones, or have other shapes."], "on_the_method": {"known_error": "We have no test on bands as narrow as its electrons', whose masses depend strongly on the functional, and whose real carriers often hop as small polarons."}}, "run_times": {"this_property": ["r²SCAN single point with band energies, 2 runs (7 atoms, 90 k-points): 10 s (bands at 264 k-points) and 44 s (bands at 292 k-points) on 4 vCPUs.", "r²SCAN single point with band energies, 3 runs (7 atoms, 90 k-points): from 6 s (bands at 320 k-points) to 8 s (bands at 306 k-points) on 16 vCPUs (AMD EPYC), summing to 21 s.", "BoltzTraP2, band interpolation and Boltzmann transport (7 atoms, 2 bands, 822 irreducible k-points): 26 s on 4 vCPUs (AMD EPYC).", "Together these used 11 vCPU-minutes."]}}